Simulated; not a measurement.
{"formula": "LaCuBN", "space_group": "P4/nmm", "property": "relaxed structure and formation energy", "method": {"name": "r²SCAN", "program": "dft", "known_error": "On compounds other than oxides and halides in our tests, it missed measured formation enthalpies by 0.06 eV per atom and volumes by 1.6% on average. Its competing phases and elements may have used any of our builds. Put on one zero, their energies agreed within 0.13 meV per atom in nine of ten, but about one magnetic run in fifty ended in another state."}, "notes": ["A learned potential took the relaxation's first steps, and DFT finished it. No distortion of lower symmetry was looked for, except any that an order of spins or orbitals brings, so the crystal may be unstable against one.", "The hull is built from a list of measured and predicted phases of these elements, in the same method. Most of those were relaxed by a learned potential and then loosely by DFT, which in a few left the potential's cell as it was.", "In our tests the cohesive energies of 22 transition metals missed by 0.4 eV per atom on average, and a compound carries its elements' errors in proportion.", "The states at the Fermi level are averaged over about 0.1 eV.", "Our list of phases has no other structure of this formula, so none was compared."], "structure": {"origin_choice": 2, "cell": {"a": 3.727, "c": 7.839}, "sites": [["La", "2c", 0.25, 0.25, 0.3285], ["Cu", "2a", 0.75, 0.25, 0], ["B", "2c", 0.25, 0.25, 0.8353], ["N", "2c", 0.25, 0.25, 0.6528]], "relaxed_in": "r²SCAN", "before_relaxation": {"source": "a calculated one from the Alexandria database", "space_group": "P4/nmm", "origin_choice": 2, "cell": {"a": 3.745, "c": 7.799}, "sites": [["La", "2c", 0.25, 0.25, 0.3293], ["Cu", "2a", 0.75, 0.25, 0], ["B", "2c", 0.25, 0.25, 0.8357], ["N", "2c", 0.25, 0.25, 0.652]]}}, "values": {"formation_energy_eV_per_atom": -0.876, "energy_above_hull_meV_per_atom": 103, "cohesive_energy_eV_per_atom": 5.58, "band_gap_eV": 0.0, "states_at_fermi_level_per_eV_per_atom": 0.42, "unenhanced_sommerfeld_coefficient_mJ_per_K2_per_mol_of_atoms": 1.0, "density_g_per_cm3": 6.93, "volume_Å3_per_atom": 13.61, "magnetic_order": "none", "dimensions_of_bonding": 3, "is_polar": false, "nearest_neighbours_Å": {"B–N": 1.43, "Cu–B": 2.27, "La–N": 2.54}, "neighbours": {"La": "5 N (1 at 2.54 and 4 at 2.64 Å), 4 B at 2.93 Å, 4 Cu at 3.18 Å and 8 La (4 at 3.73 and 4 at 3.76 Å)", "Cu": "4 B at 2.27 Å, 4 Cu at 2.64 Å and 4 La at 3.18 Å [CuB₄ tetrahedron]", "B": "1 N at 1.43 Å and 4 Cu at 2.27 Å", "N": "1 B at 1.43 Å and 5 La (1 at 2.54 and 4 at 2.64 Å)"}, "lowest_mixture_of_other_formulas": [{"formula": "La3B2N4", "space_group": "Immm", "share_of_atoms": 0.562, "formation_energy_eV_per_atom": -1.514, "structure_is_from": "the Materials Project"}, {"formula": "LaCu5", "space_group": "P6/mmm", "share_of_atoms": 0.219, "formation_energy_eV_per_atom": -0.137, "structure_is_from": "the Materials Project"}, {"formula": "LaB6", "space_group": "Pm-3m", "share_of_atoms": 0.146, "formation_energy_eV_per_atom": -0.628, "structure_is_from": "the Materials Project"}, {"formula": "LaCu13", "space_group": "Fm-3c", "share_of_atoms": 0.073, "formation_energy_eV_per_atom": -0.077, "structure_is_from": "the Materials Project"}], "energy_above_that_mixture_meV_per_atom": 103}, "notes_on_the_results": {"notes": ["Through its 5 N, La shares edges with 8 La, and corners with 4 La (La–N–La 174°). That count leaves out Cu and B.", "The formation energy is relative to double hcp La, fcc Cu, α-rhombohedral B and N₂ molecules.", "No lower state came from starting with parallel spins."]}, "run_times": {"relaxation_and_ground_state": ["The learned potential PET-MAD, first guess at the structure, which DFT may not use (8 atoms): 15 s on 4 vCPUs (AMD EPYC).", "r²SCAN single point, 5 runs (8 atoms): from 8 s (294 k-points, light settings) to 16 s (784 k-points) on 4 vCPUs (Intel Xeon), summing to 56 s.", "r²SCAN relaxation (8 atoms, 384 k-points, 7 steps): 21 s on 4 vCPUs (Intel Xeon).", "r²SCAN relaxation (8 atoms, 784 k-points, 4 steps): 15 s on 16 vCPUs (Intel Xeon).", "r²SCAN single point with band energies (8 atoms, 432 k-points, bands at 205 k-points): 21 s on 4 vCPUs (Intel Xeon).", "Together these used 12 vCPU-minutes."]}}